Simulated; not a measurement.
{"reaction": "BHI2 → BI2 + H", "what": "Loss of H from diiodoborane as a radical, in the gas", "about": "Each species is calculated as one uncharged molecule in vacuum, in its lowest form found, whatever its form in a real solid, liquid or vapour. Molecules are chosen to fill series, and some have never been made.", "series": ["Loss of H from MHI2 as a radical, in the gas", "Loss of H from BHZ2 as a radical, in the gas", "Loss of H from BHₙI₃₋ₙ as a radical, in the gas"], "method": {"program": "The DFT code, in Gaussian basis sets, with all electrons and scalar relativity (X2C).", "structures": "Shapes, conformers and spins were searched with the learned potential OrbMol-v2. The lowest few of each spin were then relaxed in PBE0-D3(BJ), which also gave the harmonic vibrations. That used x2c-TZVPPall on C and H, and the energies' basis on other atoms.", "energies": "Single points on those structures, each with a search for lower electronic states, in x2c-TZVPPall (quadruple zeta from K on) with added diffuse functions, and with no counterpoise correction. Open shells are unrestricted, and so is a singlet where that lowers it. Each species has the spin that is lowest in ωB97M-V, which is the main method. ωB97M(2) is a double hybrid.", "CCSD(T)": "On restricted Hartree–Fock orbitals, in x2c-TZVPPall, plus MP2's change on going to x2c-QZVPPall with added diffuse functions. Hf to Hg instead have cc-pwCVTZ-PP and cc-pwCVQZ-PP, with core potentials. The valence is correlated, with any shells just under it, and the rest is frozen. It isn't extrapolated to a complete basis.", "thermal_terms": "An ideal gas at 1 bar, of rigid rotors with PBE0-D3(BJ)'s unscaled harmonic vibrations. The entropy of modes under about 100 cm⁻¹ is damped by Grimme's formula. Only one conformer counts, so entropies and free energies of floppy molecules are rough. All the methods share these terms, and the spin–orbit shift.", "charges_and_bond_orders": "Intrinsic charges and spin populations come from the DFT code's own form of intrinsic atomic orbitals, and bond orders are Wiberg–Mayer indices in similar orbitals.", "spin_orbit_coupling": "Its shift is that of self-consistent two-component PBE0, in a triple-zeta basis with spin–orbit core potentials on heavy atoms. A light degenerate radical has its first-order lowering instead, and a free F, Cl or Br atom has its hydride's shift plus that lowering (an atom's from the DFT code's built-in PBE atom)."}, "check_against_measurements": "This reaction counts as unchecked, as the check had too few cases like it. On 36 measured main-group bond enthalpies (nearly all to H, halogens or alkyls, and none of them to Ga or In), ωB97M-V is off by a mean of 10 kJ/mol (3.1%), and passes the marks that were set beforehand.", "check_of_the_search": "Of 139 random reactions that were searched again, with 2.5 times the effort and other random starts, 0 of 263 species and 2 of 32 saddles came out over 4 kJ/mol lower. The largest fall in a barrier was 41 kJ/mol (13%). The reaction enthalpies moved by a mean of 0.1 kJ/mol (0.04%). That leaves out 1 whose repeat hadn't ended.", "products_less_reactants": {"enthalpy_at_298_K_kJ_per_mol": {"ωB97M-V": 430.2, "PBE0-D3(BJ)": 406.2, "r²SCAN-D4": 399.8, "ωB97M(2)": 426.6, "CCSD(T)": 421.6}, "agreement": "The 5 values agree on its sign. They span 30 kJ/mol, or 7% of ωB97M-V's.", "its_parts_kJ_per_mol": {"ωB97M-V electronic energy": 451.1, "spin–orbit shift": -0.7, "PBE0-D3(BJ) zero-point energy": -25.9, "heating to 298 K": 5.8}, "PBE0-D3(BJ)_entropy_at_298_K_J_per_mol_K": 117, "ωB97M-V_Gibbs_energy_at_1_bar_kJ_per_mol": {"298 K": 395, "500 K": 371, "700 K": 346}, "D3(BJ)_dispersion's_part_of_PBE0's_value_kJ_per_mol": 1.2}, "the_broken_bond_in_PBE0-D3(BJ)": {"ligand": "H", "distances_Å": {"B–H": 1.185}, "bond_order": 0.96, "relaxed_force_constant_N_per_m": 395, "ligand's_intrinsic_charge_e": 0.06, "ligand's_Bader_charge_e": -0.6, "electronic_energy_to_part_the_unrelaxed_fragments_kJ_per_mol": 428, "their_relaxation_afterwards_kJ_per_mol": {"the rest": -2, "the ligand": 0}}, "ceilings_on_the_rate": {"method": "A rough ceiling, as no path was searched: the equilibrium constant, times the rate at which the two products would rejoin if every collision of hard spheres 5 Å across did so, and at most kT/h. A barrier to rejoining, a change of spin or the need to line up makes the real rate lower, perhaps by powers of ten. It's the forward rate alone, in the high-pressure limit, so a small molecule at a reactor's pressure can be far slower, and a surface far faster. The rates aren't checked against measurements, and an error of 10 kJ/mol changes one 8-fold at 300 °C. The methods share their entropies, whose error can be tenfold too, and isn't in the spread.", "200 °C": {"log10_of_the_rate_per_s": {"ωB97M-V": -30.7, "PBE0-D3(BJ)": -28.1, "r²SCAN-D4": -27.4, "ωB97M(2)": -30.3, "CCSD(T)": -29.8}, "spread_across_methods_in_powers_of_ten": 3.4, "in_ωB97M-V": {"set_by": "the products' parting", "ΔH_kJ_per_mol": 432, "log10_of_the_prefactor_of_exp(−ΔH/RT)_per_s": 17.0}}, "300 °C": {"log10_of_the_rate_per_s": {"ωB97M-V": -22.4, "PBE0-D3(BJ)": -20.3, "r²SCAN-D4": -19.7, "ωB97M(2)": -22.1, "CCSD(T)": -21.7}, "spread_across_methods_in_powers_of_ten": 2.8, "in_ωB97M-V": {"set_by": "the products' parting", "ΔH_kJ_per_mol": 433, "log10_of_the_prefactor_of_exp(−ΔH/RT)_per_s": 17.0}}, "400 °C": {"log10_of_the_rate_per_s": {"ωB97M-V": -16.6, "PBE0-D3(BJ)": -14.7, "r²SCAN-D4": -14.3, "ωB97M(2)": -16.3, "CCSD(T)": -15.9}, "spread_across_methods_in_powers_of_ten": 2.4, "in_ωB97M-V": {"set_by": "the products' parting", "ΔH_kJ_per_mol": 434, "log10_of_the_prefactor_of_exp(−ΔH/RT)_per_s": 17.1}}}, "species": [{"species": "BHI2", "name": "diiodoborane", "formula": "HBI2", "spin": "singlet", "starts_relaxed": {"by the learned potential": 16, "by DFT, until clearly higher": 3}, "in_PBE0-D3(BJ)": {"bonds_to_the_centre": [{"ligand": "H", "count": 1, "distances_Å": {"B–H": 1.185}, "bond_order": 0.96, "relaxed_force_constant_N_per_m": 395, "ligand's_intrinsic_charge_e": 0.06}, {"ligand": "I", "count": 2, "distances_Å": {"B–I": 2.101}, "bond_order": 1.34, "relaxed_force_constant_N_per_m": 238, "ligand's_intrinsic_charge_e": 0.11}], "angles_degrees": {"H–B–I": [119], "I–B–I": [123]}, "centre's_charge_e": {"intrinsic": -0.28, "Bader": 1.15}, "dipole_moment_D": 0.14, "highest_filled_level_eV": -7.65, "orbital_gap_eV": 5.27, "zero_point_energy_kJ_per_mol": 34.0, "entropy_at_298_K_J_per_mol_K": 307, "strongest_harmonic_infrared_bands_[cm⁻¹,km/mol]": [[505, 4], [706, 188], [979, 215], [2698, 41]], "atoms_Å": "B 0.000 0.000 0.000; H -0.428 0.376 -1.039; I -1.323 -0.219 1.617; I 2.052 -0.421 0.153"}}, {"species": "BI2", "name": "boron diiodide", "formula": "BI2", "spin": "doublet", "⟨S²⟩_in_ωB97M-V": 0.754, "starts_relaxed": {"by the learned potential": 8, "by DFT, until clearly higher": 3}, "in_PBE0-D3(BJ)": {"bonds_to_the_centre": [{"ligand": "I", "count": 2, "distances_Å": {"B–I": 2.087}, "bond_order": 1.43, "relaxed_force_constant_N_per_m": 234, "ligand's_intrinsic_charge_e": 0.16}], "angles_degrees": {"I–B–I": [128]}, "centre's_charge_e": {"intrinsic": -0.32, "Bader": 0.45}, "centre's_intrinsic_spin_population": 0.85, "dipole_moment_D": 0.57, "highest_filled_level_eV": -6.03, "orbital_gap_eV": 3.48, "zero_point_energy_kJ_per_mol": 8.0, "entropy_at_298_K_J_per_mol_K": 309, "strongest_harmonic_infrared_bands_[cm⁻¹,km/mol]": [[451, 2], [774, 319]], "atoms_Å": "B 0.000 0.000 0.000; I -1.958 -0.373 0.621; I 1.198 -1.159 -1.257"}}, {"species": "H", "name": "hydrogen atom", "formula": "H", "smiles": "[H]", "spin": "doublet", "⟨S²⟩_in_ωB97M-V": 0.75}], "run_times": ["search over shapes, conformers and spins, with the learned potential OrbMol-v2, 2 runs (3 to 4 atoms): 10 to 15 s each on 4 vCPUs (AMD EPYC).", "PBE0-D3(BJ) relaxations and vibrations, in the DFT code, 3 runs (1 to 4 atoms): 4 to 340 s each on 4 vCPUs (AMD EPYC, Intel Xeon).", "single points in four functionals, with PBE0's charges and bond orders, in the DFT code, 3 runs (1 to 4 atoms): 7 to 68 s each on 4 vCPUs (AMD EPYC, Intel Xeon).", "PBE0 single points without and with spin–orbit coupling, in the DFT code, 3 runs (1 to 4 atoms): 3 to 30 s each on 4 vCPUs (AMD EPYC).", "CCSD(T) in a triple-zeta basis, and MP2 in a quadruple-zeta one, in the DFT code, 2 runs (3 to 4 atoms): 19 to 43 s each on 8 vCPUs (AMD EPYC).", "CCSD(T) in a triple-zeta basis, and MP2 in a quadruple-zeta one, in the DFT code (1 atoms): 2 s on 4 vCPUs (AMD EPYC).", "PBE0-D3(BJ) single points of the two unrelaxed fragments, in the DFT code (3 atoms): 9 s on 4 vCPUs (AMD EPYC)."]}